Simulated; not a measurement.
{"formula": "CaFeTeO6", "space_group": "P-31c", "property": "orbital make-up of the electronic states", "method": {"name": "r²SCAN+U (U = 2.5 eV on Fe), with Löwdin's projections of the states", "program": "our DFT code", "known_error": "In our tests on eleven compounds of Cr to Ni, VASP's U, which acts on other orbitals than our DFT code's, gave the d states 1 to 9 points more of the valence edge, in one made the lowest empty state another band's, and moved the d states' centre up by up to 0.4 eV and the anion's p down by up to 0.6 in the five where those were compared, while another choice of orbitals often changes a share by 10 to 60% of itself."}, "notes": ["Our DFT code projects the states on free atoms' orbitals, made orthogonal by Löwdin's method, and our own script averages over energy, so counts and shares are approximate.", "A shell's centre is the mean energy of the middle 80% of its filled states, over all its element's atoms, and its marks are the means around their 10% and 90% points. Its count includes its share of the bonds, so a formally empty shell has one too.", "What a shell has below the lowest energy that is counted, as in the 2s bands of N, O and F, is left out, so its count can be short.", "Energies are from the valence-band top, and states are counted down to −12 eV, or −17 for Te 5s. A shell may have gaps between its marks, so its centre is a mean and needn't be a level. Weight in a distant band can pull a mark far out, and the centre too.", "The U lowers the filled states of the shell that it acts on and raises the empty ones, so these figures depend on its size.", "The shares of the highest filled and the lowest empty state are means over any states that are degenerate with them. Those within 0.3 eV can differ, since a flatter band nearby can outweigh that state.", "The rest of the states lies in shells that aren't named, such as most elements' outer s, or in no orbital, as between the atoms. Most metals' empty p shells aren't projected on, so their neighbours' counts and shares take in part of that weight.", "The empty d shell of Ca is projected on for the shares, and not for the counts.", "The d shell of Ca is wide enough to take in part of the neighbours' states, so its weight in the filled states can be too high.", "These states are calculated without spin–orbit coupling, which would split Te 5p.", "The remaining notes are on the crystal's structure and ground state.", "In our tests on oxides, the gap in r²SCAN with a U missed measured ones by 0.5 eV on average, and was about as often too wide as too narrow.", "r²SCAN+U can choose the wrong magnetic order, or give one to a crystal that really has none."], "caution": "The crystal's structure or ground state is in some doubt; see the notes after the results.", "structure": {"cell": {"a": 5.108, "c": 10.097}, "sites": [["Ca", "2b", 0, 0, 0], ["Fe", "2c", "1/3", "2/3", 0.25], ["Te", "2d", "2/3", "1/3", 0.25], ["O", "12i", -0.0032, 0.3707, 0.1438]], "relaxed_in": "r²SCAN+U (U = 2.5 eV on Fe)", "starting_structure": "a calculated one from the Alexandria database"}, "values": {"filled_shells": {"Fe 3d": {"electrons_per_atom": 5.6, "centre_eV": -5.88, "lower_mark_eV": -7.3, "upper_mark_eV": -2.3}, "Te 5s": {"electrons_per_atom": 0.7, "centre_eV": -9.61, "lower_mark_eV": -9.9, "upper_mark_eV": -8.5}, "Te 5p": {"electrons_per_atom": 1.2, "centre_eV": -5.58, "lower_mark_eV": -6.9, "upper_mark_eV": -3.8}, "O 2p": {"electrons_per_atom": 5.0, "centre_eV": -2.88, "lower_mark_eV": -6.0, "upper_mark_eV": -1.1}}, "shares_within_0.3_eV_of_the_valence_band_top_percent": {"O 2p": 79, "Fe 3d": 16, "Ca 3d": 1, "the rest": 3}, "shares_within_0.3_eV_of_the_conduction_band_bottom_percent": {"O 2p": 67, "Fe 3d": 27, "Ca 3d": 1, "Te 5p": 1, "the rest": 4}, "shares_of_the_highest_filled_state_percent": {"O 2p": 81, "Fe 3d": 17, "the rest": 2}, "shares_of_the_lowest_empty_state_percent": {"O 2p": 63, "Fe 3d": 28, "Ca 3d": 3, "Te 5p": 1, "the rest": 5}, "other_spins_edge_below_the_valence_band_top_eV": 0.77, "other_spins_edge_above_the_conduction_band_bottom_eV": 1.26, "top_and_bottom_have_opposite_spins": false}, "ground_state": {"method": "r²SCAN+U", "program": "our DFT code", "energy_above_hull_meV_per_atom": 34, "magnetic_order": "ferromagnetic", "kind_of_order_is_decided_in_this_method": false}, "notes_on_the_results": {"notes": ["The remaining notes are on the crystal's structure and ground state.", "The magnetic order is undecided, since the lowest states are too close to rank with confidence.", "The gap depends on the order: in r²SCAN+U and on the same k-points, another state, with opposed spins and no net moment, has a gap that is 0.14 eV wider.", "A distortion to a lower symmetry strains the crystal by up to 2.5% and shifts atoms by up to 0.07 Å, which is averaged out in the structure that is given.", "The electrons with a U may settle in several states, and this is the lowest that a search found in this cell."]}, "run_times": {"this_property": ["Our DFT code, r²SCAN+U single point with density of states, 2 runs (18 atoms, 147 k-points, 1,014-point k-mesh for the density of states, spin-polarised): 87 s each on 16 vCPUs (AMD EPYC).", "Of these, the runs added for the analysis of the shells (methods run: r²SCAN+U) used 23 vCPU-minutes.", "Of these, the runs added for the analysis of the band edges (methods run: r²SCAN+U) used 23 vCPU-minutes.", "A calculation may also rest on runs that weren't added for it."]}}